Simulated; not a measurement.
{"material": "amorphous Co₇₀Ga₂₀B₁₀", "nominal_atomic_percent": {"B": 10.0, "Co": 70.0, "Ga": 20.0}, "how_its_cells_were_made": "The learned potential PET-OMat-S 1.0 cooled 4 melts of about 100 atoms (starting temperature 2600 to 2700 K) at 71 to 75 K/ps, with its pressure corrected to DFT's, to 45% of their starting temperature, and then to 300 K in a few ps. VASP, in r²SCAN at one k-point, with collinear spin from a ferromagnetic start, then relaxed each glass's atoms and volume at 0 K. So fast a quench leaves more disorder than a real glass has, and the composition may really crystallise or unmix.", "cell": "Number 2 of 4. One cell's values scatter about the glass's.", "atoms_in_the_cell": {"B": 10, "Co": 70, "Ga": 20}, "structure": {"method": "A learned potential's quench, relaxed in r²SCAN by VASP.", "cubic_cell_side_angstrom": 10.368, "positions_angstrom": {"B": [[3.24, 10.0, 1.23], [8.22, 4.55, 2.25], [2.84, 3.65, 8.31], [3.72, 1.96, 3.21], [0.35, 6.33, 10.23], [7.05, 3.03, 8.63], [7.91, 4.52, 8.49], [0.09, 9.21, 2.34], [0.48, 0.13, 4.58], [5.71, 2.95, 5.51]], "Co": [[10.16, 6.2, 5.34], [9.95, 5.26, 3.17], [4.1, 5.83, 0.88], [3.33, 3.66, 4.57], [5.49, 2.87, 3.56], [5.72, 1.48, 7.26], [6.87, 9.58, 6.96], [4.45, 3.65, 6.9], [4.28, 8.43, 7.16], [8.9, 0.03, 5.52], [2.52, 9.92, 5.63], [6.83, 0.03, 1.04], [10.29, 0.44, 9.13], [9.32, 2.91, 2.26], [0.03, 7.11, 7.53], [4.22, 2.2, 8.93], [2.84, 3.38, 0.09], [0.34, 7.34, 1.6], [5.86, 0.35, 3.21], [7.33, 8.6, 2.46], [7.83, 3.93, 0.14], [5.87, 4.91, 4.95], [8.06, 1.11, 7.61], [1.62, 9.17, 7.89], [3.11, 7.9, 1.9], [5.03, 9.07, 1.23], [1.87, 5.36, 1.41], [3.76, 3.76, 2.2], [4.3, 1.51, 5.15], [5.57, 9.84, 9.04], [9.92, 1.88, 4.24], [7.06, 8.15, 0.12], [7.83, 3.61, 4.18], [7.12, 3.54, 6.77], [1.32, 3.41, 2.57], [8.85, 6.11, 9.34], [0.54, 0.71, 6.69], [7.14, 9.17, 4.58], [1.37, 9.52, 0.78], [3.38, 9.26, 9.68], [1.41, 4.97, 9.34], [4.69, 1.26, 1.15], [1.94, 1.44, 4.13], [3.65, 10.28, 3.19], [9.37, 9.33, 7.54], [7.95, 9.89, 9.31], [9.09, 9.43, 1.06], [3.89, 5.82, 3.35], [6.01, 7.36, 5.73], [6.23, 4.77, 2.3], [8.28, 6.58, 1.59], [8.1, 5.72, 6.76], [9.15, 2.78, 8.71], [2.13, 7.26, 10.2], [1.55, 9.08, 3.54], [7.01, 1.39, 5.16], [8.47, 7.87, 5.97], [2.07, 7.43, 5.76], [2.05, 4.72, 6.85], [9.88, 4.88, 0.87], [2.4, 1.47, 1.68], [0.32, 0.83, 2.26], [0.29, 8.76, 5.6], [6.52, 1.6, 9.7], [3.95, 5.12, 9.01], [9.42, 7.98, 3.61], [5.11, 9.86, 5.54], [7.22, 7.65, 8.15], [1.12, 2.64, 8.33], [3.65, 0.32, 7.52]], "Ga": [[10.15, 4.71, 7.58], [6.93, 2.39, 1.85], [5.81, 5.59, 7.5], [0.84, 3.96, 4.88], [2.24, 0.92, 9.57], [5.3, 3.62, 0.21], [5.65, 7.05, 2.47], [8.79, 1.39, 0.39], [4.82, 7.46, 9.43], [2.5, 6.81, 7.96], [6.55, 5.84, 10.27], [9.25, 2.64, 6.24], [0.54, 2.77, 0.3], [8.39, 0.42, 3.08], [7.77, 6.2, 4.14], [1.56, 6.55, 3.58], [3.93, 8.14, 4.34], [10.11, 8.36, 9.62], [3.82, 5.82, 5.77], [2.44, 2.26, 6.43]]}}, "density": {"method": "The volume that VASP's r²SCAN gave after the learned potential's quench.", "known_error": "Against 31 measured amorphous metals it was 3% high on average, and its root-mean-square error in a change was 9%.", "g_per_cm3": 8.39}}